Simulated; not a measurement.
{"formula": "La9CSb5O4", "space_group": "P4/n", "property": "orbital make-up of the electronic states", "method": {"name": "r²SCAN+rVV10, with Löwdin's projections of the states", "program": "our DFT code", "known_error": "In our tests on 61 crystals, our DFT code and VASP agreed within 0.05 eV on a centre and 1 point on a share nine times in ten, but another choice of orbitals often changes a share by 10 to 60% of itself, and typically moves a centre by 0.1 eV, or by 0.3 for an early metal's d and 0.7 for a metal's p."}, "notes": ["Our DFT code projects the states on free atoms' orbitals, made orthogonal by Löwdin's method, and our own script averages over energy, so counts and shares are approximate.", "A shell's centre is the mean energy of the middle 80% of its filled states, over all its element's atoms, and its marks are the means around their 10% and 90% points. Its count includes its share of the bonds, so a formally empty shell has one too.", "What a shell has below the lowest energy that is counted, as in the 2s bands of N, O and F, is left out, so its count can be short.", "Energies are from the Fermi level, and states are counted down to −12 eV, or −17 for Sb 5s. A shell may have gaps between its marks, so its centre is a mean and needn't be a level. Weight in a distant band can pull a mark far out, and the centre too.", "Densities of states are of both spins, and are converged to about 5%, except beside narrow peaks and in dips. Those at the Fermi level are averaged over about 0.1 eV, so beside a steep edge they take in its tail.", "The rest of the states lies in shells that aren't named, such as most elements' outer s, or in no orbital, as between the atoms. Most metals' empty p shells aren't projected on, so their neighbours' counts and shares take in part of that weight.", "The d shell of La is wide enough to take in part of the neighbours' states, so its weight in the filled states and at the Fermi level can be too high.", "The f shell of La is empty in the free atom, so its count is mixed in from other states, and its weight in the filled states and at the Fermi level depends much on the projection.", "These states are calculated without spin–orbit coupling, which would split Sb 5p."], "values": {"filled_shells": {"La 5d": {"electrons_per_atom": 1.7, "centre_eV": -2.93, "lower_mark_eV": -7.2, "upper_mark_eV": -1.0}, "La 4f": {"electrons_per_atom": 0.2, "centre_eV": -2.44, "lower_mark_eV": -5.3, "upper_mark_eV": -0.6}, "C 2p": {"electrons_per_atom": 3.0, "centre_eV": -1.14, "lower_mark_eV": -2.1, "upper_mark_eV": -0.4}, "Sb 5s": {"electrons_per_atom": 1.5, "centre_eV": -8.73, "lower_mark_eV": -9.0, "upper_mark_eV": -8.3}, "Sb 5p": {"electrons_per_atom": 3.9, "centre_eV": -1.85, "lower_mark_eV": -2.7, "upper_mark_eV": -1.1}, "O 2p": {"electrons_per_atom": 4.7, "centre_eV": -4.63, "lower_mark_eV": -5.2, "upper_mark_eV": -3.7}}, "states_at_the_fermi_level_per_eV_per_atom": 0.11, "mean_states_per_eV_per_atom_in_ranges_from_the_fermi_level": {"−1.5 to 0 eV": 0.41, "−0.3 to 0 eV": 0.16, "0 to 0.3 eV": 0.05, "0 to 1.5 eV": 0.36}, "shares_at_the_fermi_level_percent": {"La 5d": 41, "C 2p": 23, "Sb 5p": 20, "La 4f": 9, "O 2p": 2, "the rest": 4}, "states_at_the_fermi_level_per_eV_per_atom_of_its_element": {"La 5d": 0.091, "La 4f": 0.02, "C 2p": 0.47, "Sb 5s": 0.001, "Sb 5p": 0.082, "O 2p": 0.012}}, "structure": {"origin_choice": 2, "cell": {"a": 10.494, "c": 9.477}, "sites": [["La", "2c", 0.25, 0.25, 0.182], ["La", "8g", 0.0235, 0.1711, 0.503], ["La", "8g", 0.046, 0.6458, 0.1603], ["C", "2c", 0.25, 0.25, 0.4316], ["Sb", "2c", 0.25, 0.25, 0.8178], ["Sb", "8g", 0.0561, 0.6522, 0.8019], ["O", "8g", 0.0236, 0.6281, 0.402]], "relaxed_in": "r²SCAN+rVV10", "starting_structure": "a calculated one from the Materials Project"}, "ground_state": {"method": "r²SCAN+rVV10", "program": "our DFT code", "energy_above_hull_meV_per_atom": 12, "magnetic_order": "none"}, "notes_on_the_results": {"notes": ["Within 1.5 eV of the Fermi level the density of states, per eV and atom and averaged over about 0.1 eV, is highest (1.17) at the lower end of that range. Within 1.5 eV of the Fermi level it is lowest (0.043) at +0.15 eV."]}, "run_times": {"this_property": ["Our DFT code, r²SCAN+rVV10 single point with density of states (38 atoms, 4×4×4 k-mesh, 7×7×7 k-mesh for the density of states): 4.3 min on 16 vCPUs (AMD EPYC)."]}}